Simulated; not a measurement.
{"material": "amorphous Zn₆₆Si₂₂Ga₁₂ oxide", "family": "amorphous oxide semiconductors", "design": {"base": "Zn", "second": "Si", "second_percent": 22, "third": "Ga", "third_percent": 12, "fourth": null, "fourth_percent": 0}, "nominal_atomic_percent": {"Ga": 5.26, "O": 56.14, "Si": 9.65, "Zn": 28.95}, "method": "One cell of this glass, which learned potentials quenched from the melt and DFT then relaxed. One cell's values scatter about the glass's. Springs kept the hot anions from pairing. So fast a quench leaves more disorder than a real glass has, and the composition may really crystallise or unmix. VASP then calculated the cells in r²SCAN+rVV10 at one k-point, without spin. A cell counts as relaxed if no force is over 0.15 eV/Å. A learned potential proposes how the ions follow a strain or a field, and directions in which it slides are pinned. That can leave one cell's modulus a fifth too high. The moduli are Voigt's averages, an upper bound. Neighbours are counted within 1.32 times the cation's usual distance to its three nearest anions, and their means are over the cations. The mean bond length averages each kind of bond's median. The formation energy is from the elements' crystals and molecules, whose runs had their own cutoff and k-meshes, with no correction. The electrons' responses are plain r²SCAN's. The spectrum is of independent electrons on a finer mesh, with the empty bands raised by HSE06's shift. Tauc's line is fitted where α is 30,000 to 200,000 per cm, and no gap is given where it ends well below the cells' lowest transitions. The index is at 633 nm, from ε∞ in a finite field, with that spectrum's dispersion.", "check_against_measurements": {"summary": "Against measurements on dense films and bulk glasses of oxides and oxynitrides, this method's mean error, and its root-mean-square error in a change, were: density 1% low and 5% (45 cases); Young's modulus 18% low and 21% (29 cases); index 1% high and 3% (34 cases); dielectric constant κ 3% low and 37% (76 cases); Tauc gap 13% low and 23% (31 cases, and 1 with no value). Over amorphous materials of all sorts, they were 1% high and 2% for 50 bond lengths, and 1% high and 13% for 53 coordination numbers. No formation energy or thermal conductivity was compared.", "properties": {"density": {"bar": "met", "least_change_taken_as_resolved": "12%"}, "Young's modulus": {"bar": "missed, with an error in a change of 21% (23% among films), against a bar of 11% and 64% for predicting no change", "least_change_taken_as_resolved": "26%"}, "refractive index": {"bar": "missed, with an error in a change of 4.1% among films, against a bar of 3.5% and 19% for predicting no change", "least_change_taken_as_resolved": "7%"}, "dielectric constant κ": {"bar": "missed, with an error in a change of 37% (45% among films), against a bar of 15% and 90% for predicting no change", "least_change_taken_as_resolved": "57%"}, "mean bond length": {"bar": "missed, with an error in a change of 2.7% among films, against a bar of 2% and 22% for predicting no change", "least_change_taken_as_resolved": "4%"}, "mean coordination number": {"bar": "missed, with an error in a change of 13% (15% among films), against a bar of 10% and 69% for predicting no change", "least_change_taken_as_resolved": "17%"}}}, "atoms_in_the_cell": {"Ga": 6, "O": 59, "Si": 10, "Zn": 30}, "density_g_per_cm3": 4.401, "youngs_modulus_gpa": 77.047, "mean_coordination": 4.022, "mean_bond_length_angstrom": 1.88, "formation_energy_ev_per_atom": -1.991, "bulk_modulus_gpa": 70.301, "shear_modulus_gpa": 29.243, "failures": [], "structure_from_the_learned_potential": {"cubic_cell_side_angstrom": 11.142, "positions_angstrom": {"Ga": [[2.778, 7.629, 10.034], [5.3, 1.627, 9.751], [4.839, 5.521, 10.229], [3.003, 7.473, 6.369], [10.405, 4.381, 9.21], [0.675, 2.418, 1.782]], "O": [[9.783, 2.463, 9.304], [8.58, 2.999, 0.76], [9.033, 10.69, 10.57], [5.956, 9.888, 6.67], [0.982, 7.063, 3.462], [1.134, 2.171, 5.359], [3.499, 0.557, 1.067], [0.189, 5.956, 8.818], [1.287, 7.436, 0.022], [6.092, 1.835, 0.249], [9.981, 8.368, 6.07], [4.575, 7.333, 10.843], [9.96, 5.011, 10.92], [6.244, 5.926, 3.23], [7.165, 6.77, 7.43], [7.257, 3.237, 3.704], [8.932, 4.825, 8.119], [4.711, 1.984, 6.292], [5.65, 0.744, 3.576], [2.644, 0.407, 4.322], [2.948, 5.632, 9.75], [6.366, 8.755, 9.504], [5.903, 4.748, 5.982], [9.235, 7.606, 9.685], [8.857, 5.375, 5.478], [6.741, 5.382, 10.687], [11.067, 1.621, 0.286], [8.685, 5.426, 1.984], [3.301, 6.42, 4.677], [8.228, 2.873, 6.469], [2.762, 9.294, 2.049], [2.182, 3.87, 6.96], [8.041, 10.953, 4.7], [3.77, 2.536, 9.322], [2.785, 9.58, 10.574], [4.405, 4.427, 0.617], [2.269, 3.147, 1.189], [4.113, 3.35, 3.16], [4.874, 7.174, 6.472], [0.604, 0.673, 9.084], [2.775, 0.245, 7.463], [10.727, 3.888, 6.542], [0.525, 9.387, 8.246], [5.07, 9.715, 0.66], [1.259, 4.635, 4.533], [5.269, 5.286, 8.43], [0.426, 1.138, 3.004], [3.238, 8.138, 8.272], [8.808, 10.991, 7.712], [10.745, 3.845, 2.116], [7.045, 8.021, 0.728], [5.025, 8.996, 3.953], [2.675, 5.453, 2.376], [0.907, 3.367, 9.596], [6.756, 2.579, 8.862], [1.336, 6.7, 6.608], [5.384, 0.054, 8.904], [0.18, 10.877, 5.275], [2.265, 8.931, 5.45]], "Si": [[1.035, 3.692, 5.828], [0.121, 1.962, 9.855], [3.473, 10.135, 0.823], [5.777, 5.945, 7.064], [1.064, 0.836, 4.433], [5.746, 8.493, 11.003], [9.522, 4.283, 1.188], [3.43, 4.08, 1.871], [9.124, 4.215, 6.594], [2.048, 5.857, 3.831]], "Zn": [[5.082, 7.16, 4.053], [0.494, 7.96, 5.123], [10.774, 6.83, 10.544], [8.618, 7.135, 6.302], [3.287, 9.746, 3.92], [5.237, 1.086, 1.756], [10.235, 10.455, 8.995], [6.315, 10.143, 4.653], [4.165, 1.66, 4.413], [8.41, 1.744, 8.088], [5.115, 8.634, 7.928], [2.146, 10.582, 9.116], [1.613, 7.81, 1.806], [8.156, 4.902, 3.752], [7.489, 1.501, 4.169], [7.052, 10.426, 8.298], [5.632, 4.212, 4.049], [7.015, 3.441, 10.788], [6.966, 6.187, 1.428], [11.107, 7.623, 7.814], [9.014, 1.235, 0.223], [2.692, 3.666, 10.408], [4.672, 0.132, 7.045], [7.879, 6.25, 9.259], [8.398, 8.931, 10.752], [1.429, 10.238, 6.657], [9.447, 10.41, 5.843], [3.087, 2.234, 7.531], [6.157, 3.092, 7.035], [1.93, 5.411, 8.1]]}}, "structure_relaxed_by_dft": {"cubic_cell_side_angstrom": 11.079, "positions_angstrom": {"Ga": [[2.751, 7.591, 9.987], [5.293, 1.573, 9.71], [4.798, 5.486, 10.185], [2.967, 7.402, 6.323], [10.315, 4.36, 9.153], [0.652, 2.39, 1.767]], "O": [[9.68, 2.441, 9.267], [8.51, 3.044, 0.789], [8.926, 10.666, 10.481], [5.979, 9.807, 6.614], [0.948, 7.012, 3.43], [1.062, 2.119, 5.382], [3.511, 0.608, 1.03], [0.174, 5.927, 8.768], [1.263, 7.426, 0.032], [6.206, 1.725, 0.234], [9.915, 8.333, 6.034], [4.541, 7.299, 10.826], [9.873, 5.021, 10.856], [6.212, 5.893, 3.224], [7.104, 6.756, 7.398], [7.228, 3.231, 3.641], [8.825, 4.805, 8.08], [4.695, 1.97, 6.248], [5.636, 0.739, 3.569], [2.63, 0.415, 4.298], [2.907, 5.587, 9.731], [6.34, 8.66, 9.446], [5.884, 4.716, 5.94], [9.195, 7.629, 9.608], [8.803, 5.366, 5.451], [6.703, 5.379, 10.618], [10.957, 1.573, 0.297], [8.676, 5.484, 1.997], [3.262, 6.334, 4.641], [8.186, 2.84, 6.403], [2.765, 9.278, 2.042], [2.192, 3.846, 6.915], [8.059, 10.887, 4.602], [3.758, 2.49, 9.299], [2.792, 9.543, 10.511], [4.434, 4.366, 0.635], [2.254, 3.113, 1.177], [4.058, 3.334, 3.176], [4.847, 7.136, 6.38], [0.596, 0.675, 9.013], [2.79, 0.232, 7.412], [10.667, 3.89, 6.554], [0.551, 9.317, 8.218], [5.073, 9.698, 0.655], [1.236, 4.555, 4.481], [5.189, 5.264, 8.371], [0.389, 1.118, 3.0], [3.222, 8.051, 8.213], [8.777, 10.91, 7.653], [10.708, 3.856, 2.107], [7.021, 7.99, 0.752], [5.036, 8.939, 3.895], [2.644, 5.425, 2.324], [0.87, 3.343, 9.556], [6.714, 2.562, 8.806], [1.294, 6.633, 6.541], [5.369, 0.0, 8.845], [0.188, 10.75, 5.227], [2.27, 8.873, 5.404]], "Si": [[1.018, 3.658, 5.81], [0.08, 1.937, 9.812], [3.473, 10.114, 0.816], [5.735, 5.915, 7.015], [1.046, 0.811, 4.418], [5.723, 8.45, 10.954], [9.473, 4.311, 1.202], [3.411, 4.045, 1.858], [9.057, 4.201, 6.562], [2.004, 5.795, 3.786]], "Zn": [[5.045, 7.106, 4.088], [0.479, 7.944, 5.069], [10.704, 6.807, 10.488], [8.538, 7.125, 6.26], [3.309, 9.705, 3.91], [5.28, 1.055, 1.745], [10.185, 10.368, 8.955], [6.323, 10.086, 4.598], [4.135, 1.665, 4.377], [8.358, 1.708, 8.022], [5.075, 8.596, 7.866], [2.147, 10.548, 9.074], [1.63, 7.782, 1.806], [8.11, 4.904, 3.734], [7.485, 1.513, 4.156], [7.057, 10.31, 8.28], [5.594, 4.181, 4.024], [6.978, 3.446, 10.704], [6.92, 6.151, 1.427], [11.027, 7.575, 7.756], [8.825, 1.264, 0.217], [2.648, 3.631, 10.344], [4.691, 0.12, 6.975], [7.824, 6.282, 9.224], [8.37, 8.908, 10.752], [1.437, 10.171, 6.629], [9.403, 10.348, 5.808], [3.076, 2.211, 7.497], [6.12, 3.076, 6.999], [1.912, 5.377, 8.064]]}}, "run_times": ["melt and quench on the learned potential PET-MAD-S 1.6 (with VASP's single points, to correct its pressure), 6 runs (96 to 105 atoms): 2,906 to 6,337 s each on 16 vCPUs (AMD EPYC).", "r²SCAN+rVV10 relaxation in VASP, 6 runs (96 to 105 atoms): 570 to 4,128 s each on 16 vCPUs (AMD EPYC, Intel Xeon).", "r²SCAN response to a field in VASP, 4 runs (96 to 100 atoms): 1,146 to 2,958 s each on 16 vCPUs (AMD EPYC, Intel Xeon).", "r²SCAN+rVV10 force constants in VASP, 4 runs (96 to 100 atoms): 890 to 1,460 s each on 16 vCPUs (AMD EPYC, Intel Xeon).", "r²SCAN+rVV10 elastic constants in VASP, 6 runs (96 to 105 atoms): 1,293 to 3,282 s each on 16 vCPUs (AMD EPYC, Intel Xeon).", "HSE06 levels in VASP, 4 runs (96 to 100 atoms): 152 to 241 s each on 16 vCPUs (Intel Xeon).", "r²SCAN optical spectrum in VASP, 4 runs (96 to 100 atoms): 1,061 to 2,751 s each on 16 vCPUs (AMD EPYC, Intel Xeon)."]}